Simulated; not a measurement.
{"formula": "TbAgSe2", "space_group": "I4_1md", "property": "shifts of the vibrations at Γ with pressure", "method": {"name": "harmonic modes at Γ, from force constants by perturbation theory in r²SCAN, in cells with 2% less and more volume, with the shape and atoms relaxed", "program": "Our DFT code, with our own scripts for the modes and their slopes", "known_error": "In our tests on 14 insulators without moments, half of 62 measured slopes, all under 10 cm⁻¹ per GPa, were met within 0.4, and nine in ten within 1.1."}, "notes": ["A Grüneisen parameter is −d ln ν/d ln V, and a slope is that times the frequency over the bulk modulus, both at zero pressure and 0 K.", "A line whose frequency is imaginary or zero is given no shift.", "Under 50 cm⁻¹ neither a Grüneisen parameter nor a slope counts as a value, since a small error in the forces can change them much.", "In our tests, two codes' Grüneisen parameters differed by up to 0.15 for lines above 170 cm⁻¹, and mostly by up to 0.4 for those from 90 to 150, and none under 90 was compared. For a line near 90 cm⁻¹ that pressure softens fast, they were −5.9 and −4.4.", "Polar modes are taken at their transverse frequencies.", "A negative frequency is an imaginary one.", "Wavevectors q are in the reciprocal axes of the conventional cell.", "Our tests of these vibrations against measurement had no crystal with a partly filled 4f shell in the core.", "The remaining notes are on the crystal's structure and ground state.", "Tb is calculated as trivalent, with its 4f electrons held in the core, so their moment and levels are left out. Its PAW file is pslibrary's, regenerated with an added f projector that was set by agreement with VASP.", "r²SCAN puts Cu's and Ag's filled d levels too high, so such a compound's gap is typically 0.6 to 1.1 eV too narrow, and can close."], "caution": "Some of these results are doubtful; see the notes after them.", "values": {"highest_mode_slope_cm-1_per_GPa": null, "highest_mode_gruneisen_parameter": null, "least_gruneisen_parameter_of_modes_from_50_cm-1": null, "modes": [{"frequency_cm-1": -22, "symmetry": "E", "allowed_in": "Raman and infrared", "gruneisen_parameter": null, "slope_cm-1_per_GPa": null, "kinetic_energy_and_motion": "Ag 79%"}, {"frequency_cm-1": -7, "symmetry": "E", "allowed_in": "Raman and infrared", "gruneisen_parameter": null, "slope_cm-1_per_GPa": null, "kinetic_energy_and_motion": "Ag 62%, Tb 21%, Se 17%"}, {"frequency_cm-1": 43, "symmetry": "B1", "allowed_in": "Raman", "gruneisen_parameter": null, "slope_cm-1_per_GPa": null, "kinetic_energy_and_motion": "Ag 96%"}, {"frequency_cm-1": 48, "symmetry": "A1", "allowed_in": "Raman and infrared", "gruneisen_parameter": null, "slope_cm-1_per_GPa": null, "kinetic_energy_and_motion": "Ag 74%"}, {"frequency_cm-1": 54, "symmetry": "E", "allowed_in": "Raman and infrared", "gruneisen_parameter": null, "slope_cm-1_per_GPa": null, "kinetic_energy_and_motion": "Tb 84%, Se 15%"}, {"frequency_cm-1": 86, "symmetry": "E", "allowed_in": "Raman and infrared", "gruneisen_parameter": null, "slope_cm-1_per_GPa": null, "kinetic_energy_and_motion": "Se 80%; stretches Ag–Se"}, {"frequency_cm-1": 91, "symmetry": "B1", "allowed_in": "Raman", "gruneisen_parameter": null, "slope_cm-1_per_GPa": null, "kinetic_energy_and_motion": "Tb 73%, Se 24%"}, {"frequency_cm-1": 104, "symmetry": "E", "allowed_in": "Raman and infrared", "gruneisen_parameter": null, "slope_cm-1_per_GPa": null, "kinetic_energy_and_motion": "Se 74%, Ag 21%; stretches Ag–Se"}, {"frequency_cm-1": 129, "symmetry": "A1", "allowed_in": "Raman and infrared", "gruneisen_parameter": null, "slope_cm-1_per_GPa": null, "kinetic_energy_and_motion": "Se 54%, Tb 46%; stretches Tb–Se"}, {"frequency_cm-1": 140, "symmetry": "A1", "allowed_in": "Raman and infrared", "gruneisen_parameter": null, "slope_cm-1_per_GPa": null, "kinetic_energy_and_motion": "Se 97%; stretches Tb–Se"}, {"frequency_cm-1": 144, "symmetry": "B1", "allowed_in": "Raman", "gruneisen_parameter": null, "slope_cm-1_per_GPa": null, "kinetic_energy_and_motion": "Se 93%; stretches Tb–Se"}, {"frequency_cm-1": 161, "symmetry": "B1", "allowed_in": "Raman", "gruneisen_parameter": null, "slope_cm-1_per_GPa": null, "kinetic_energy_and_motion": "Se 81%, Tb 18%; stretches Tb–Se"}, {"frequency_cm-1": 173, "symmetry": "E", "allowed_in": "Raman and infrared", "gruneisen_parameter": null, "slope_cm-1_per_GPa": null, "kinetic_energy_and_motion": "Se 80%, Tb 19%; stretches Tb–Se"}, {"frequency_cm-1": 185, "symmetry": "E", "allowed_in": "Raman and infrared", "gruneisen_parameter": null, "slope_cm-1_per_GPa": null, "kinetic_energy_and_motion": "Se 85%; stretches Tb–Se"}], "bulk_modulus_GPa": 52, "percent_change_of_axes_for_1_percent_of_volume": {"a": 0.14, "c": 0.72}}, "structure": {"cell": {"a": 5.677, "c": 12.34}, "sites": [["Ag", "4a", 0, 0, 0], ["Tb", "4a", 0, 0, 0.4642], ["Se", "4a", 0, 0, 0.2293], ["Se", "4a", 0, 0, 0.6956]], "relaxed_in": "r²SCAN", "starting_structure": "a calculated one from the Materials Project"}, "ground_state": {"method": "r²SCAN", "program": "our DFT code", "energy_above_hull_meV_per_atom": 39, "magnetic_order_without_4f_moments": "none"}, "notes_on_the_results": {"notes": ["An imaginary frequency means that in r²SCAN the crystal would distort along that vibration. Moving the atoms along the vibration at 22i cm⁻¹ would lower the space group to Cc or Cm, or further, depending on how its components are combined.", "No shift counts as a value, since the structure is unstable as calculated.", "Its harmonic spectrum, by frozen waves, has a mode of 53i cm⁻¹ at q = (1/2, 1/2, 0), so the crystal may distort at 0 K, and all of this is for the undistorted structure.", "The remaining notes are on the crystal's structure and ground state.", "The crystal's relaxation moved far from the starting structure.", "The crystal lies 39 meV per atom above another structure of this formula, one built by analogy with a form of TbAgTe₂, in space group P-42_1m."]}, "run_times": {"this_property": ["Our DFT code, r²SCAN relaxation in a fixed cell, 7 runs (8 atoms, 200 k-points): from 18 s (1 step) to 52 s (4 steps) on 4 vCPUs (AMD EPYC), summing to 3.7 min.", "Our DFT code, r²SCAN DFPT Γ-point phonons with their ground state, 3 runs (8 atoms, 75 k-points): 2.3 to 2.5 min each on 16 vCPUs (Intel Xeon), summing to 7.2 min.", "Together these used 2.2 vCPU-hours."]}}